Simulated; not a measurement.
{"film": "amorphous Y₂O₃", "guest": "Ba", "charge": "+2", "method": "Plane-wave PAW DFT in our DFT code, at Γ, in fixed periodic cells with one added atom of the guest. Many starts were proposed by a learned potential, and r²SCAN found every structure here, with a cutoff of 330 eV, coarse grids and a held total spin. Energies are single points at those structures, with a free spin and the program's search for lower electronic states, in r²SCAN, r²SCAN+rVV10 and PBEsol at 570 eV, and in HSE06 and DD-PBE0 at 510 eV. (The cutoffs are smooth, and the program's warnings quote their upper ends, 10% higher.) Another method may prefer another site, spin or path than r²SCAN's. DD-PBE0 is PBE0 with 1/ε∞ of exact exchange, here 0.26. A full shell with a wide gap was tested for a magnetic state only in r²SCAN. There is no spin–orbit coupling, and no thermal or zero-point term. A cell's highest filled and lowest empty Kohn–Sham levels are given where they lie at the guest, shifted for its images, which can put them outside the gap.", "cells": "The film is modelled by 6 periodic cells, with no surface, which were chosen from 12 for a low energy and a wide gap. First the learned potential PET-MAD-S 1.6 quenched them from the melt at a median rate of about 600 K/ps, with springs to keep hot anions from pairing. r²SCAN, in an earlier build of our DFT code, then aged each by keeping whichever of over 100 local disturbances lowered it, and r²SCAN+rVV10 relaxed it to zero stress. This record uses 1 of them. Cell 1 is left out, as its film partly crystallised during the searches.", "check_against_measurements": "This film and charge haven't been checked. In the method's main check, which it missed, singly charged ions' barriers in SiO₂ and As₂Se₃ were about a quarter too low. Six looser comparisons were from 56% too low to 31% too high, and four disputed or doubtful measurements were missed by factors of 2 to 9.", "known_errors": "Cells' barriers scatter by a median 21% of their mean. A missed chain leaves a barrier too high, and a missed site too low. Searched twice as hard from another seed, 11 barriers under 2.8 eV moved by a mean of 7% (37% at worst). Higher ones are usually too high: 11 moved by a mean of 12% (39% at worst), mostly downwards. The RPA, at r²SCAN's structures, differed from 113 full shells' barriers by a mean of 4%, and VASP's r²SCAN from 14 barriers by 1%. In cells four times as large, 9 barriers at charge +1 moved by a mean of 1.4%, and 3 other saddles weren't found again. Real films have rarer and deeper traps, and other defects, than a few small cells do.", "film_alone": {"atoms_in_a_cell": {"O": 63, "Y": 42}, "density_g_per_cm3": 5.19, "r²SCAN_permittivity_at_Γ_as_a_median_of_three_cells": {"static": 17.87, "optical": 3.85}, "gap_at_Γ_eV": {"r²SCAN": 4.22, "r²SCAN+rVV10": 4.15, "PBEsol": 3.64, "HSE06": 5.21, "DD-PBE0": 6.03}}, "definitions": "A cell's barrier is the highest top on the lowest chain of hops found that takes the guest from its lowest site to a site at least 10 Å away, and counts from the lowest site. The search, in r²SCAN, pulled the guest from the low sites in many directions, ran elastic bands between some of them, converged the saddles that mattered, and relaxed to both sides of each. The other methods were run only at the first site and r²SCAN's one or two highest tops, so they can miss their own highest. It's that atom's own barrier, with no field and no other defect. The charge is the whole cell's, and the barrier has no correction for its images. The film's strain energy is that of its atoms as they stand, with the guest taken away, over the untouched film. Its lasting change compares the last site with the first, each emptied and relaxed. Two of the film's atoms count as bonded up to 0.33 Å over their covalent radii's sum, unless both are Si, Ge, B or P and they share two or more N, O or C neighbours. A bond is listed as broken or made only if their distance also changes by over 0.5 Å, and a metal's contacts with metals, Si or Ge aren't listed.", "this_charge's_mean_energy_over_the_stablest_at_mid-gap_eV": {"r²SCAN": 0.0, "HSE06": 0.0}, "methods_spread_percent_of_r²SCAN's": 5, "rates": {"about": "log₁₀ of the rate a second of such a move, from each method's mean barrier, with an assumed prefactor of 10¹³ a second, no field, and the film and the charge unchanged. An error of 0.2 eV is 1.5 powers of ten at 400 °C.", "100 °C": {"r²SCAN": -38.6, "r²SCAN+rVV10": -38.6, "PBEsol": -36.3, "HSE06": -39.0, "DD-PBE0": -39.1, "r²SCAN's_slowest_and_fastest_cells": [-38.6, -38.6]}, "400 °C": {"r²SCAN": -15.6, "r²SCAN+rVV10": -15.6, "PBEsol": -14.3, "HSE06": -15.8, "DD-PBE0": -15.9, "r²SCAN's_slowest_and_fastest_cells": [-15.6, -15.6]}}, "by_cell": {"cell 2": {"search": "3 paths that a learned potential proposed, 338 pulls and 17 bands met 119 sites and 26 converged saddles, in 15,539 force calls, of which the last 4,666 gained little or nothing.", "r²SCAN": {"lowest_site": {"film's_bonds_changed": {"broken": {"Y–O": 9}, "made": {"Y–O": 9}}, "neighbours_Å": "O 2.56, O 2.59, O 2.74, O 2.76, O 2.81, O 2.83, O 2.97, O 3.01", "guest's_Bader_charge_e": 1.51, "cell's_moment_μB": 0, "film's_strain_energy_eV": 3.67, "atoms_within_3.6_Å_of_the_guest_xyz": "O 1.00 -2.00 1.26; O -1.40 -1.62 -1.45; O 1.00 1.16 2.28; O 1.17 2.47 -0.41; O 1.65 -0.33 -2.25; O -1.95 -1.16 1.69; O -1.70 2.00 1.40; O -1.91 1.62 -1.67; Y 2.74 -0.87 1.93; Y 0.28 -2.01 -2.86; Y 0.27 3.19 1.44; Y -0.91 0.66 3.37; Y 2.98 1.47 -1.37"}, "highest_top": {"distance_from_the_lowest_site_Å": 8.3, "film's_bonds_changed_since_then": {"broken": {"Y–O": 19}, "made": {"Y–O": 15}}, "neighbours_Å": "O 2.33, O 2.35, O 2.54, O 2.64, Y 2.90, O 3.14, O 3.17, Y 3.20, O 3.26", "guest's_Bader_charge_e": 1.45, "cell's_moment_μB": 0, "highest_filled_level": {"over_the_film's_valence_edge_eV": -0.19, "share_on_the_guest": 0.05}, "film's_strain_energy_eV": 5.31, "atoms_within_3.6_Å_of_the_guest_xyz": "O 1.01 2.02 0.58; O -0.71 1.11 -1.95; O -0.37 -1.96 -1.58; O -1.64 -1.59 1.31; Y -0.18 -0.64 2.82; O -2.95 0.96 0.46; Y 0.54 -0.49 -3.06; O 1.23 -2.07 2.05; Y -0.10 -3.15 0.53; O 3.22 0.32 0.34; Y 0.64 2.93 -1.40; O -1.06 1.44 2.95; O 2.55 -1.20 -2.16"}, "hops": [{"top_eV": 3.23, "neighbours_at_the_top_Å": "O 2.33, O 2.55, O 2.58, O 2.60, O 2.66, O 2.84, Y 3.15", "next_site_eV": 0.79, "neighbours_there_Å": "O 2.44, O 2.46, O 2.60, O 2.61, O 2.76, O 3.13", "guest_moves_Å": 4.0, "film's_largest_move_Å": 3.0, "lesser_sites_passed": 2}, {"top_eV": 0.97, "top_is": "the highest point of a pull or a band, as no saddle converged", "neighbours_at_the_top_Å": "O 2.44, O 2.46, O 2.61, O 2.63, O 2.71, O 3.09", "next_site_eV": 0.79, "neighbours_there_Å": "O 2.41, O 2.46, O 2.61, O 2.64, O 2.65, O 3.11, Y 3.12", "guest_moves_Å": 0.0, "film's_largest_move_Å": 1.1, "lesser_sites_passed": 1}, {"top_eV": 3.68, "neighbours_at_the_top_Å": "O 2.35, O 2.46, O 2.52, O 2.75, O 2.76", "next_site_eV": 3.13, "neighbours_there_Å": "O 2.34, O 2.42, O 2.47, O 2.48, O 2.68, O 3.02", "guest_moves_Å": 3.5, "film's_largest_move_Å": 2.1}, {"neighbours_at_the_top_Å": "O 2.33, O 2.35, O 2.54, O 2.64, Y 2.90, O 3.14, O 3.17, Y 3.20, O 3.26", "next_site_eV": 1.89, "neighbours_there_Å": "O 2.39, O 2.41, O 2.51, O 2.53, O 2.77, Y 3.04, Y 3.10, Y 3.18, O 3.19, O 3.27, O 3.29", "guest_moves_Å": 2.8, "film's_largest_move_Å": 2.0, "lesser_sites_passed": 1}, {"top_eV": 2.8, "neighbours_at_the_top_Å": "O 2.34, O 2.38, O 2.42, O 2.77, O 2.85, Y 2.95, O 3.29", "next_site_eV": 2.8, "neighbours_there_Å": "O 2.35, O 2.38, O 2.40, O 2.74, O 2.88, Y 2.96, O 3.34", "guest_moves_Å": 1.9, "film's_largest_move_Å": 1.2}], "film's_bonds_changed_at_the_end": {"broken": {"Y–O": 16}, "made": {"Y–O": 14}}, "lasting_change_in_the_film_eV": -1.67}}}, "doubts": ["Some of these results are doubtful; see the notes after them."], "notes_on_the_results": {"doubts": ["In cell 2 a clearly lower chain also goes 10 Å, but was followed only as far as a shallow site, so the barrier may be too high."]}, "run_times": ["further relaxations at one charge, in r²SCAN at the searches' cutoff, in our DFT code (106 atoms): 52 s on one H100.", "a stretch of the search for hops, in r²SCAN at the searches' cutoff, in our DFT code, 3 runs (106 atoms): 361 to 577 s each on one H100.", "searches for saddles and their ends with a learned potential, and not DFT, 2 runs (106 atoms): 450 to 570 s each on one shared H100.", "saddles from proposed paths, in r²SCAN at the searches' cutoff, in our DFT code (106 atoms): 68 s on one H100.", "bands that could complete a lower chain, in r²SCAN at the searches' cutoff, in our DFT code (106 atoms): 29 s on one H100.", "single points in r²SCAN, with the search for lower states, in our DFT code, 4 runs (105 to 106 atoms): 223 to 527 s each on 8 vCPUs (AMD EPYC 9755).", "single points in r²SCAN, then r²SCAN+rVV10, then PBEsol, with the search for lower states, in our DFT code, 3 runs (106 atoms): 129 to 187 s each on 8 vCPUs (AMD EPYC 9755).", "single points in HSE06, then DD-PBE0, with the search for lower states, in our DFT code, 3 runs (106 atoms): 15 to 24 s each on one H100.", "relaxations of the film with the guest taken out, in r²SCAN at the searches' cutoff, in our DFT code (105 atoms): 394 s on 4 vCPUs (AMD EPYC 9755)."]}